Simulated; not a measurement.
{"formula": "LiBH4", "space_group": "Ama2", "property": "orbital make-up of the electronic states", "method": {"name": "r²SCAN, with Löwdin's projections of the states", "program": "our DFT code", "known_error": "In our tests on 61 crystals, our DFT code and VASP agreed within 0.05 eV on a centre and 1 point on a share nine times in ten, but another choice of orbitals often changes a share by 10 to 60% of itself, and typically moves a centre by 0.1 eV, or by 0.3 for an early metal's d and 0.7 for a metal's p."}, "notes": ["Our DFT code projects the states on free atoms' orbitals, made orthogonal by Löwdin's method, and our own script averages over energy, so counts and shares are approximate.", "A shell's centre is the mean energy of the middle 80% of its filled states, over all its element's atoms, and its marks are the means around their 10% and 90% points. Its count includes its share of the bonds, so a formally empty shell has one too.", "Energies are from the valence-band top, and states are counted down to −12 eV, or −17 for B 2p. A shell may have gaps between its marks, so its centre is a mean and needn't be a level. Weight in a distant band can pull a mark far out, and the centre too.", "The shares of the highest filled and the lowest empty state are means over any states that are degenerate with them. Those within 0.3 eV can differ, since a flatter band nearby can outweigh that state.", "The remaining notes are on the crystal's structure and ground state.", "A real form can lie above another if it is made at high pressure or temperature. DFT can also misrank two forms, as r²SCAN puts rutile above anatase, and hcp Co above bcc.", "The gap in r²SCAN is typically 20 to 30% too narrow, by our tests."], "caution": "Some of these results are doubtful; see the notes after them.", "structure": {"cell": {"a": 6.275, "b": 5.653, "c": 5.642}, "sites": [["Li", "4a", 0, 0, 0], ["B", "4b", 0.25, 0.2359, 0.2385], ["H", "4b", 0.25, 0.0206, 0.2398], ["H", "4b", 0.25, 0.2878, 0.4473], ["H", "8c", 0.0922, 0.3152, 0.1408]], "relaxed_in": "r²SCAN", "starting_structure": "a calculated one from the Materials Project"}, "values": {"filled_shells": {"B 2p": {"electrons_per_atom": 2.9, "centre_eV": -1.12, "lower_mark_eV": -2.3, "upper_mark_eV": -0.3}, "H 1s": {"electrons_per_atom": 1.0, "centre_eV": -2.41, "lower_mark_eV": -6.7, "upper_mark_eV": -0.4}}, "shares_within_0.3_eV_of_the_valence_band_top_percent": {"B 2p": 51, "H 1s": 48, "the rest": 1}, "shares_within_0.3_eV_of_the_conduction_band_bottom_percent": {"H 1s": 35, "B 2p": 24, "the rest": 41}, "shares_of_the_highest_filled_state_percent": {"B 2p": 51, "H 1s": 48, "the rest": 1}, "shares_of_the_lowest_empty_state_percent": {"H 1s": 36, "B 2p": 23, "the rest": 41}}, "ground_state": {"method": "r²SCAN", "program": "our DFT code", "energy_above_hull_meV_per_atom": 20, "magnetic_order": "none"}, "notes_on_the_results": {"notes": ["The rest of the states lies in shells that aren't named, such as most elements' outer s, or in no orbital, as between the atoms. At the conduction-band bottom it is so large that the named shells are a poor description. Most metals' empty p shells aren't projected on, so their neighbours' counts and shares take in part of that weight.", "The remaining notes are on the crystal's structure and ground state.", "The crystal lies 20 meV per atom above another structure of this formula, one from the Materials Project in space group Pnma."]}, "run_times": {"this_property": ["Our DFT code, r²SCAN single point with density of states (12 atoms, 196 k-points, 1,764-point k-mesh for the density of states): 7 s on 16 vCPUs (AMD EPYC)."]}}